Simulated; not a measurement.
{"formula": "Al2SiO4(OH)2", "space_group": "Pnma", "property": "the elastic constants, and the bulk, shear and Young's moduli, in a hybrid", "method": {"name": "small strains in a hybrid, starting from the crystal as relaxed in r²SCAN0", "program": "dft", "run_in": "r²SCAN0", "in_general": "The crystal is strained slightly along each independent direction, in the hybrid that relaxed it and its own magnetic order. Each cell's atoms are relaxed on a coarse k-mesh, and r²SCAN's change of stress on a fine one corrects for that, except in a magnetic or correlated insulator, or where a strain nearly closes r²SCAN's gap. The moduli are Hill's means at 0 K. The DFT code relaxes the crystal and each strained cell's atoms, and gives the stresses. Our own scripts combine them and fit the constants.", "caveats": ["The real crystal has each H in one of two places at random. This is an ordered model of it."]}, "structure": {"cell": {"a": 8.902, "b": 8.471, "c": 4.643}, "sites": [["Al", "8d", 0.1297, 0.0808, 0.0955], ["H", "8d", 0.2216, 0.1348, 0.553], ["Si", "4c", 0.4388, 0.25, 0.8986], ["O", "4c", 0.0296, 0.25, 0.2957], ["O", "4c", 0.2542, 0.25, 0.9322], ["O", "8d", 0.008, 0.5952, 0.2125], ["O", "8d", 0.2485, 0.5623, 0.9071]], "relaxed_in": "r²SCAN0", "starting_structure": "a calculated one from the Open Quantum Materials Database"}, "values": {"bulk_modulus_in_GPa": null, "shear_modulus_in_GPa": null, "Young's_modulus_in_GPa": null}, "notes_on_the_results": {"notes": ["There are no elastic constants in r²SCAN0. The strained cells are first relaxed in r²SCAN, from r²SCAN0's structure. There a strain of about 1% moves atoms by up to 0.70 Å, too far for the stresses to be taken as linear in it. So in that functional, and at that lattice, the crystal is very soft along that motion, or unstable. Atoms of the site H move furthest, one of them roughly along [110], under the strain ε₁ = −1%, ε₄ = −1.5% (x along a and y in the plane of a and b)."]}, "run_times": {"this_calculation": ["r²SCAN relaxation in a fixed cell for the elastic constants, 7 runs (44 atoms, 60 k-points): from 26 s (6 steps) to 54 s (14 steps) on 16 vCPUs, summing to 4.5 min."]}}